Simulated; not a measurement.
{"formula": "PbFePa2O8", "space_group": "I-4", "property": "a calculation that gave no result", "of": {"calculation": "the spins' linear response", "settings": {"transition": "Curie", "functional": "r2SCAN"}}, "method": {"name": "the spins' linear response, for the crystal as relaxed in r²SCAN", "program": "dft"}, "notes": ["The remaining notes are on the crystal's structure and ground state.", "Few compounds of Pa have been made, so a missing competing phase is likelier than usual.", "Without a U, r²SCAN can turn an insulating oxide or halide with moments into a metal.", "r²SCAN can give a metal moments that are too large, or that the real one lacks, and can choose the wrong order."], "caution": "The crystal's structure or ground state is in some doubt; see the notes after the results.", "structure": {"cell": {"a": 5.343, "c": 10.912}, "sites": [["Pb", "2a", 0, 0, 0], ["Fe", "2c", 0, 0.5, 0.25], ["Pa", "2b", 0, 0, 0.5], ["Pa", "2d", 0, 0.5, 0.75], ["O", "8g", 0.1971, 0.2929, 0.5998], ["O", "8g", 0.1991, 0.2627, 0.3432]], "relaxed_in": "r²SCAN", "starting_structure": "a calculated one from the Alexandria database"}, "ground_state": {"method": "r²SCAN", "program": "dft", "energy_above_hull_meV_per_atom": 104, "magnetic_order": "ferromagnetic", "kind_of_order_is_decided_in_this_method": false}, "notes_on_the_results": {"notes": ["The calculation in r²SCAN gave no ordering temperature. The response couldn't be completed, as happens where a moment dies on the finer mesh or the state is unstable, so there are no values.", "The remaining notes are on the crystal's structure and ground state.", "The magnetic order is undecided, since the lowest states are too close to rank with confidence.", "The ground state's Fermi level lies about 0.6 eV below a gap of about 0.6 eV, with 1 hole between them for every 12 atoms."]}, "run_times": {"this_calculation": ["r²SCAN single point (12 atoms, 5×5×5 k-mesh, spin-polarised, light settings): 17 s on 4 vCPUs (Intel Xeon).", "r²SCAN single point with exchange couplings, stopped by an error (12 atoms, 600 k-points, spin-polarised): 16 min on 16 vCPUs (Intel Xeon).", "Together these used 4.2 vCPU-hours."]}}